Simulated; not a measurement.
{"step": "Co(tmeda)Cl2* → Co(CH3N(CH3)CH2CHN(CH3)CH3)Cl2* + H*", "covered_by": "H*, 12 in the cell, or 8.1 a nm²", "abbreviations": {"tmeda": "tetramethylethylenediamine, C6H16N2"}, "face": "CoSi₂(111)", "about": "Part of a network of reactions for the thermal atomic layer deposition of CoSi2 on itself. The slab was cut from the crystal at rev-vdW-DF2's lattice (a = 5.349 Å), and is 10.7 Å thick, with its lowest 50% of atoms held and Si outermost. In rev-vdW-DF2 it had the lowest surface energy of 18 endings of 9 low-index faces that aren't polar, each in its smallest cell, at chemical potentials midway between those of the film's equilibria with its two neighbouring solids. In rev-vdW-DF2's tests of this slab with Cl, CO and an adatom, a finer k-mesh than the energies' moved an energy of adsorption by up to 0.02 eV (1.6%), a wider cell (where the site was the same) by 0.01 eV (1.2%), and more held layers by 0.09 eV (7.5%), where the percentages are of those energies' mean size.", "method": "Plane-wave PAW DFT in our DFT code. rev-vdW-DF2 made the structures and vibrations, from starts that learned potentials proposed, and r²SCAN+rVV10, optB88-vdW and RPBE are single points on those structures. optB88-vdW is close kin to rev-vdW-DF2, so their agreement shows little. RPBE has no dispersion, so it binds large fragments too weakly, to the slab and to each other. A star marks what is adsorbed. Energies are electronic, with no zero-point energy unless they say so. PET-MAD ran with D3 dispersion. The slab is Co48Si96, with its lowest 72 atoms held, in a cell of 1.49 nm² by 30 Å, with a dipole correction. Its k-mesh is 2×2 shifted for structures and 3×3 shifted for energies, which are extrapolated from a Gaussian smearing of 0.2 eV. Each energy had a search for lower electronic states. rev-vdW-DF2's also tested for a magnet, and the other methods have spin only where it found one. In a bond or a structure the slab's atoms are marked (s) and the layer's (l), and z is from the slab's highest atom under the layer alone. Atoms count as bonded within 1.22 times the sum of their covalent radii plus 0.1 Å, and hollows of different stacking aren't told apart. Wavenumbers are with the slab held still, so by the reduced mass the stretch of a bond to one of its atoms is too low, by up to about half where that atom is much the lighter. The layer is held still too, so the stretch of a heavy atom's bond to one of its light atoms can be several times too low. The layer's copies are spectators, and whatever the equation names is added to them. Every structure has that same count, which stay whole on the slab but are arranged anew, and its energy is taken against the layer alone, as its own search arranged it, which needn't be the lowest way. What is added can squeeze the spectators into the rest of a small cell, which can cost more than on a wide face at this coverage. Only a metal atom that is added, bare or in a complex, may bond to spectators, and not if one of its ligands is their like. Any other bond to one counts as another species, and so as another step. Whether such a layer would form, or last at a process's temperature, isn't tested here. Each reactant and product is at its lowest found, in a cell of its own with the whole layer. But Co(tmeda)Cl2* was sought by landing the free molecule, so a lower form may lie behind a barrier. A path may pass through such a form, and the values still count from the given one.", "the_layer_alone_in_rev-vdW-DF2": {"copies_by_their_bonds": {"H to 1 Co and 1 Si": 12}}, "search": "The learned potential PET-MAD began 18 scans and 40 guesses with the bonds half made, tried tops in 112 further arrangements of the spectators, and refined the lowest. DFT tried 3 of its lowest paths, and a lower one may exist. Moves between sites, of the spectators too, are taken to be faster than the step.", "known_errors": ["Against 15 barriers of small molecules on Ru, Rh, Ir and NiAl, derived from measurements (three are those of functionals that match molecular beams, one of them RPBE), the mean absolute error was 0.41 eV (46% of the mean size) in rev-vdW-DF2, 0.50 (55%) in r²SCAN+rVV10, 0.35 (39%) in optB88-vdW and 0.16 (18%) in RPBE. On average rev-vdW-DF2 put the 7 from the gas 0.56 eV (77%) too low, the 5 splittings on the surface 0.29 eV (31%) too low and the 3 recombinations 0.28 eV (22%) too high. In rev-vdW-DF2, 29 differences between them of over 0.2 eV (0.87 on average) were 58% off, and 86% had the right sign. So rev-vdW-DF2 missed our pass mark (0.2 eV and 25%, with differences under 50% off and 85% right in sign). RPBE met it. Trends between faces are barely tested. No measured case had a halogen, a precursor or a large ligand, or was on Mo or a silicide.", "In all 26 whole reactions that were checked against tabulated enthalpies (of metal halides, carbonyls and RuO₄), all four methods put the way from the gaseous precursor to the film too far uphill, by a mean 1.6 to 1.9 eV a molecule (47% to 57% of the mean size). Their spread doesn't show this error, and how it's shared among the steps is unknown.", "That check is of clean faces. Among spectators only two values were checked, water's binding among O on Ru and CO's barrier to burning among O on Rh (with 0.44 of a layer, against the measured 0.5), and the mean absolute error was 0.18 eV (20% of the mean size) in rev-vdW-DF2, 0.33 (37%) in r²SCAN+rVV10, 0.18 (21%) in optB88-vdW and 0.27 (30%) in RPBE. These are too few for a pass.", "A lower arrangement may exist. A fragment that is no step's reactant has seldom had such a start.", "Of 161 random states and tops on covered faces, a search twice as long from another seed found one lower by over 0.1 eV for 29 (18%), by 1.12 eV at most, and only a higher one for 25. It found one for 1 of the 2 that had none.", "In 14 random cases with no spin in the narrower cells, VASP's r²SCAN+rVV10 gave the saddles' heights over their two ends within 0.008 eV of this program's on average (1.0% of their mean size), and 0.04 eV at worst."], "outcome": "The top is a saddle that was converged on DFT's forces, with a negative curvature along its mode. DFT relaxations from its two sides gave the structures before and after it. Those could stop at 0.05 eV/Å, so either may be a shelf and no true minimum.", "top_above_the_reactants_eV": {"covered": {"rev-vdW-DF2": 1.88, "r²SCAN+rVV10": 2.07, "optB88-vdW": 2.0, "RPBE": 1.61, "range": "0.46 eV, 24% of their mean size (0.19 eV without RPBE)"}}, "top_above_the_free_molecule_eV": {"covered": {"rev-vdW-DF2": -0.6, "r²SCAN+rVV10": -0.1, "optB88-vdW": -0.71, "RPBE": 1.3, "range": "2.01 eV, 297% of their mean size (0.61 eV without RPBE)", "signs": "differ, but only by RPBE's"}}, "entrance": "PET-MAD pressed the molecule through the layer onto the slab and lifted it off in several ways, and DFT relaxed only the highest point of the lowest one or two, with the height of its centre held and springs that keep its bonds from stretching far, which can raise it. A point whose layer then moved by over 0.8 Å is passed over, so the easiest way in may be lower. It lay 2.7 Å from the slab, and at -0.30 eV against the free molecule in rev-vdW-DF2. So no clear barrier over the gas was seen, but the potential may hide one further in.", "rates": {"about": "By transition-state theory, at kT/h over the highest in free energy of the top and the two sides, with no tunnelling, diffusion or count of equivalent paths. Where two fragments meet, a constant is per site, and is to be multiplied by both coverages. The adsorbate's atoms vibrate harmonically on a rigid slab, with imaginary modes and those under 50 cm⁻¹ raised to that, which understates the entropy of what is loosely bound. They leave out the layer's own vibrations and the entropy of its arrangements. The products apart have no energy here, so no rise to them is counted.", "°C": [200, 300, 400], "forward": {"rev-vdW-DF2_zero_point_change_to_the_top_eV": -0.21, "rev-vdW-DF2_prefactor_over_the_top_at_300_°C_per_s": "1.0e+14", "log10_rate_constant_per_s": {"rev-vdW-DF2": [-3.9, -0.7, 1.6], "r²SCAN+rVV10": [-5.9, -2.3, 0.2], "optB88-vdW": [-5.2, -1.8, 0.7], "RPBE": [-1.0, 1.7, 3.6], "range": [4.9, 4.0, 3.4], "range_without_RPBE": [2.0, 1.6, 1.4]}}, "from_the_gas": {"about": "Of an ideal gas that is trapped at every collision, and then either leaves or takes this step, on 15 sites a nm². It assumes a free way to where the path begins, which may be a ready hole in the layer, so the real chance may be orders of magnitude lower.", "collisions_per_site_and_s_at_10_Pa": [5100.0, 4700.0, 4300.0], "log10_chance_per_collision_if_the_way_in_is_free": {"rev-vdW-DF2": [0.0, -0.1, -0.3], "r²SCAN+rVV10": [-3.3, -3.5, -3.7], "optB88-vdW": [0.0, 0.0, -0.1], "RPBE": [-18.2, -15.8, -14.2], "range": [18.2, 15.8, 14.1], "range_without_RPBE": [3.3, 3.5, 3.6]}}}, "in_rev-vdW-DF2": {"apart": {"Co(tmeda)Cl2*": "Co to 1 Co and 3 Si; N to 1 Si; Cl to 1 Si (×2)", "H*": "H to 1 Co and 1 Si"}, "along_the_path": {"before": {"eV_against_the_top_on_the_structures_mesh": -1.61, "parting_C14–H16_Å": 1.1, "bonded": "Co to 1 Co and 2 Si; Cl to 1 Si (×2)"}, "top": {"eV_against_the_top_on_the_structures_mesh": 0.0, "parting_C14–H16_Å": 1.76, "bonded": "Co to 1 Si; Cl to 1 Si (×2)"}, "after": {"eV_against_the_top_on_the_structures_mesh": -0.04, "parting_C14–H16_Å": 2.12, "bonded": "Co to 1 Si; H to 1 Si; Cl to 1 Si (×2)"}}, "at_the_top": {"bonds_to_the_slab_Å": {"Co1–Si(s)": [2.28], "Cl26–Si(s)": [2.2], "Cl27–Si(s)": [2.22]}, "own_bonds_Å": {"Co1–N6": 2.19, "C2–N6": 1.47, "N6–C7": 1.47, "N6–C11": 1.48, "Co1–C14": 2.16, "C11–C14": 1.51, "Co1–H16": 1.48, "C14–N17": 1.43, "N17–C18": 1.46, "N17–C22": 1.46, "Co1–Cl26": 2.58, "Co1–Cl27": 2.52}, "bader_charge_e": -0.98, "bader_charges_e": {"Co1": 0.48, "C2": 0.31, "N6": -0.96, "C7": 0.3, "C11": 0.32, "C14": 0.24, "N17": -0.98, "C18": 0.33, "C22": 0.34, "Cl26": -0.71, "Cl27": -0.7}, "work_function_eV": {"the_layer_alone": 4.3, "with_it": 3.59}, "moment_of_the_cell_μB": 1.39, "wavenumbers_cm-1": "582i 44 45 51 72 79 92 100 120 128 141 146 155 158 163 205 207 230 238 246 264 273 282 319 330 380 412 432 446 455 538 661 773 829 942 982 1008 1016 1031 1059 1075 1077 1109 1126 1148 1163 1203 1241 1248 1279 1336 1346 1383 1388 1407 1419 1423 1430 1432 1437 1439 1450 1452 1454 1467 1977 2833 2835 2842 2852 2875 2880 2988 2989 2991 2992 3006 3036 3041 3049 3052", "to_the_nearest_spectators_Å": ["H20–H(l) 2.06", "H16–H(l) 2.07", "H5–H(l) 2.22"], "structure_Å": "Co1 0.00 0.00 2.09; C2 -1.25 -2.71 3.41; H3 -1.79 -3.10 4.30; H4 -0.37 -3.33 3.22; H5 -1.92 -2.75 2.54; N6 -0.82 -1.32 3.63; C7 0.04 -1.26 4.82; H8 -0.53 -1.54 5.73; H9 0.87 -1.97 4.70; H10 0.45 -0.25 4.94; C11 -1.97 -0.39 3.73; H12 -2.46 -0.44 4.73; H13 -2.72 -0.71 2.99; C14 -1.48 0.98 3.32; H15 -2.28 1.54 2.79; H16 -0.89 1.10 1.66; N17 -0.82 1.80 4.29; C18 -0.68 3.18 3.84; H19 -1.67 3.68 3.77; H20 -0.21 3.20 2.85; H21 -0.05 3.74 4.53; C22 -1.30 1.74 5.66; H23 -1.28 0.73 6.06; H24 -0.65 2.37 6.29; H25 -2.34 2.13 5.75; Cl26 1.92 -1.71 2.28; Cl27 1.91 1.64 2.31; Si(s) -1.20 -0.04 0.15; Si(s) 1.98 -1.87 0.08; Si(s) 2.00 1.84 0.11; H(l) 0.12 3.77 0.90; H(l) -2.08 2.60 0.90; H(l) -3.16 -1.88 0.92"}}, "notes": ["The clean face's top is no saddle."], "doubts": ["Some of these results are doubtful; see the notes after them."], "notes_on_the_results": {"doubts": ["In rev-vdW-DF2 3 of 5 starts of Co(tmeda)Cl2* didn't stay as they were. The lowest of those became Co(tmeda)Cl* + Cl*, 0.30 eV below the given state, which may be short-lived.", "On PET-MAD 15 of 56 starts of Co(tmeda)Cl2* broke up, so it may split where it reaches the slab, as most of those starts put it in a ready hole in the layer. Its state is only the lowest that stayed whole."]}, "run_times": ["a search for a fragment's layers with the learned potential PET-MAD (179 atoms): 4,039 s on 16 vCPUs (Intel Xeon).", "anneals by molecular dynamics, and relaxations with a learned potential, and not DFT (156 atoms): 36 s on one shared H100.", "relaxations with a learned potential, and not DFT (156 atoms): 1 s on one shared H100.", "rev-vdW-DF2 relaxation of a slab in our DFT code, 4 runs (156 atoms): 91 to 229 s each on 16 vCPUs (AMD EPYC, Intel Xeon).", "rev-vdW-DF2 single point on a slab in our DFT code, with a search for lower electronic states, 3 runs (156 atoms): 85 to 749 s each on 16 vCPUs (AMD EPYC, Intel Xeon).", "a search for a fragment's poses with the learned potential PET-MAD (171 atoms): 2,163 s on 16 vCPUs (Intel Xeon).", "a search for a step's saddles with the learned potential PET-MAD, 2 runs (171 to 183 atoms): 5,606 to 5,946 s each on 16 vCPUs (AMD EPYC, Intel Xeon).", "a search for a fragment's poses among spectators with the learned potential PET-MAD (183 atoms): 2,537 s on 16 vCPUs (Intel Xeon).", "rev-vdW-DF2 search for a saddle and its ends in our DFT code, with the learned potential PET-MAD choosing the steps, 2 runs (183 atoms): 7,527 to 9,759 s each on 16 vCPUs (AMD EPYC).", "r²SCAN+rVV10 single point on a slab in our DFT code, with a search for lower electronic states (156 atoms): 879 s on 16 vCPUs (Intel Xeon).", "optB88-vdW single point on a slab in our DFT code, with a search for lower electronic states (156 atoms): 81 s on 16 vCPUs (AMD EPYC).", "RPBE single point on a slab in our DFT code, with a search for lower electronic states (156 atoms): 118 s on 16 vCPUs (Intel Xeon).", "rev-vdW-DF2 relaxation of a held top in our DFT code, with the learned potential PET-MAD choosing the steps (183 atoms): 684 s on 16 vCPUs (Intel Xeon).", "rev-vdW-DF2 single point on a slab in our DFT code, with a search for lower electronic states (183 atoms): 1,125 s on 32 vCPUs (Intel Xeon).", "r²SCAN+rVV10 single point on a slab in our DFT code, with a search for lower electronic states (183 atoms): 1,170 s on 32 vCPUs (Intel Xeon).", "optB88-vdW single point on a slab in our DFT code, with a search for lower electronic states (183 atoms): 1,437 s on 32 vCPUs (Intel Xeon).", "RPBE single point on a slab in our DFT code, with a search for lower electronic states (183 atoms): 256 s on 32 vCPUs (AMD EPYC).", "rev-vdW-DF2 force constants of an adsorbate by finite differences in our DFT code, 5 runs (183 atoms): 1,567 to 5,775 s each on 16 vCPUs (AMD EPYC, Intel Xeon)."]}